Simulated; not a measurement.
{"material": "amorphous SiO₂/largely crystalline HfO₂ with an oxide layer of Bi, at 3.6×10¹⁴ cations/cm²", "family": "thinner and thicker dipole layers between amorphous silica and largely crystalline hafnia", "design": {"dopant": "Bi", "codopant": null, "share": 50, "cations": 4}, "added_cations_1e14_per_cm2": {"Bi": 3.63}, "method": "Learned potentials made this structure. NEP89 quenched the two films, and PET-MAD relaxed them, and then, with every mass set to 25 u, melted the middle of the stack at 5000 K, held it at 3200 K for 4.5 ps, cooled it to 1400 K in 9 ps and then to 100 K, and relaxed it. r²SCAN at 500 eV (PAW, Γ point, dipole correction) then relaxed it for up to 12 steps, towards 0.12 eV/Å. Atoms tagged 0 stayed where the potentials put them, and those tagged 2 moved as one body. The undoped stacks' and crystalline oxides' values were calculated beforehand in the DFT code, with the same PAW files. A threshold shift is the vacuum step of a blank, which is the same stack with a layer of HfO₂, less this stack's. The blank's layer has as many cations as this one. What HSE06 adds to the blank is taken from a blank with eight. No cell was tested for whether bonds still join the silica to the hafnia.", "check_against_measurements": "At this dose the method failed its check. With La, Al and Y, mean shifts from the blank were 0.165 V off, where predicting no shift gives 0.166, though the three came out in the measured order. From the stack with no layer, which wasn't the check's zero, they were 0.05 V off. The measured values were interpolated or scaled from other doses, and the other elements and quantities are unchecked at this one. No measured shift was compared for Bi.", "limits": "There is no silicon channel, gate metal or fixed charge, and the layer was put at the interface by hand. The potentials have no explicit long-range electrostatics. PET-MAD's energies favour large dipoles more than r²SCAN's do, so it probably exaggerates differences between layers. The slab's free faces can set its gap. The melt's height is fixed by an assumed volume for each oxide, which the added thickness mostly repeats.", "note": "This is one small glass. Its step scatters from glass to glass by 0.6 to 1.2 V, depending on the layer, so only the mean of many is a prediction. A state's shares are as the DFT code divides it among the atoms, and another division would give other shares.", "zero_of_the_shifts": "The blank only adds HfO₂ to HfO₂, which should shift nothing, yet its vacuum step lies 0.21 ± 0.05 V from that of the stack with no layer, for an unknown cause. So the zero of these shifts is unsure by about that much, and those from the blank were mostly more negative than the measured ones.", "threshold_shift_of_all_cells_V": {"mean": -0.483, "standard_error": 0.069, "cells": 128, "mean_from_the_stack_with_no_layer": -0.269}, "r2SCAN": {"vacuum_step_hafnia_less_silica_eV": 0.656, "slab_gap_eV": 3.21, "highest_filled_state_shares": {"O": 0.83, "Si": 0.0, "Hf": 0.04, "Bi": 0.13}, "lowest_empty_state_shares": {"O": 0.67, "Si": 0.32, "Hf": 0.0, "Bi": 0.01}, "threshold_shift_V": -1.417, "largest_force_left_eV_per_angstrom": 1.061, "dopants": {"Bi": {"effective_coordination_number": 3.62, "oxygen_bond_angstrom": 2.191, "share_of_its_oxygens_on_Si": 0.31, "share_of_its_oxygens_on_Hf": 0.77}}, "Si_O_Si_bridges": 43, "oxygens_on_one_Si": 9, "O_O_bonds": 0}, "structure_from_the_learned_potentials": {"cell_angstrom": [10.5, 10.5, 28.0], "elements": "O Si O O O Si Si Si Si O O Si O O Si O O Si O O O Si O O O O O Si Si Si O O O O O Si O Si O Si O O O Si Si O O O Si Si O O Si O Si O O O O O O Si O O Si O O O O O O Si Hf O O Hf O Hf O Hf O O Hf O Hf O O O O O Hf Hf Hf O O Hf O O O Hf O Hf O Hf O O O O Hf Hf Hf Hf O Hf O O O Hf O O O O O Hf O Hf O O O O Hf O O O O Hf O O O O O Hf O O O O Bi O Bi O O Bi Bi O", "tags": "0001011010000111101011011110001101000101110000011001111010000110010101112222112111222211111122212211222211112211122221122121221111122111212222111111111111", "positions_angstrom": [[9.705, 2.914, 5.189], [5.353, 4.503, 6.6], [2.316, 9.972, 5.714], [8.165, 2.309, 11.787], [0.91, 6.389, 7.53], [4.13, 5.419, 15.865], [4.993, 0.933, 11.655], [0.956, 6.766, 5.93], [9.781, 6.99, 11.79], [6.154, 0.969, 7.796], [7.594, 1.298, 5.627], [10.492, 2.656, 8.34], [0.578, 3.699, 7.244], [7.795, 8.653, 10.164], [6.848, 3.236, 12.042], [1.705, 7.336, 9.945], [4.469, 1.342, 10.099], [9.18, 1.547, 5.966], [5.622, 9.701, 9.341], [6.654, 5.392, 6.221], [3.131, 4.15, 15.581], [2.678, 0.232, 13.69], [1.204, 1.643, 8.717], [1.259, 0.141, 12.877], [8.781, 6.838, 13.012], [6.404, 7.784, 14.604], [4.544, 5.797, 17.421], [7.882, 5.614, 7.226], [3.874, 9.891, 6.25], [2.011, 6.292, 8.715], [0.528, 5.954, 11.9], [6.416, 6.348, 9.796], [5.508, 2.968, 6.083], [3.136, 6.247, 12.041], [10.183, 0.298, 5.616], [0.75, 9.684, 6.179], [4.953, 0.424, 5.548], [7.806, 7.165, 9.54], [9.308, 1.839, 7.564], [1.914, 6.119, 11.079], [1.727, 10.024, 10.353], [7.228, 4.069, 13.305], [0.666, 5.363, 5.107], [6.073, 1.426, 6.23], [3.725, 6.947, 6.413], [9.153, 5.271, 6.382], [5.13, 4.514, 8.221], [6.363, 3.829, 10.601], [8.928, 1.659, 10.563], [10.303, 4.247, 5.923], [4.221, 5.457, 5.955], [9.737, 2.849, 9.758], [1.414, 0.096, 8.937], [7.848, 0.745, 9.757], [6.318, 4.79, 9.338], [3.804, 10.355, 7.815], [10.033, 0.572, 11.014], [2.442, 7.147, 5.477], [4.506, 8.368, 6.176], [0.769, 9.697, 7.813], [0.193, 8.203, 5.714], [6.938, 9.981, 10.228], [6.253, 10.379, 11.66], [7.91, 7.113, 7.877], [4.909, 0.551, 8.764], [10.406, 8.546, 11.773], [7.689, 4.542, 8.447], [5.545, 2.261, 12.371], [3.37, 6.848, 8.009], [3.81, 0.276, 12.489], [9.091, 6.588, 10.336], [0.564, 9.986, 11.603], [0.944, 6.618, 22.454], [0.935, 2.616, 20.886], [0.943, 5.141, 21.07], [4.442, 1.364, 22.466], [0.483, 4.383, 16.985], [10.149, 0.128, 17.197], [2.693, 5.467, 22.886], [9.919, 6.182, 16.536], [9.929, 6.764, 18.44], [2.644, 3.568, 19.166], [6.191, 4.027, 21.36], [6.194, 0.216, 22.893], [0.94, 1.361, 22.466], [7.94, 10.394, 21.072], [5.816, 6.135, 12.568], [4.292, 8.71, 17.062], [3.866, 0.963, 17.976], [3.621, 6.717, 15.011], [8.048, 8.166, 18.465], [5.483, 10.368, 17.632], [7.942, 6.617, 22.457], [4.438, 7.865, 20.879], [0.942, 10.396, 21.065], [6.625, 4.843, 17.204], [2.69, 2.658, 22.841], [7.937, 2.617, 20.881], [0.808, 6.998, 15.424], [4.286, 7.552, 18.634], [6.194, 7.907, 22.834], [7.941, 1.366, 22.465], [4.443, 10.392, 21.078], [2.692, 4.025, 21.365], [7.859, 3.289, 17.108], [8.189, 5.534, 15.798], [9.73, 1.466, 18.648], [9.764, 9.258, 19.148], [6.191, 9.279, 21.362], [9.691, 9.282, 21.351], [7.2, 6.018, 13.999], [2.366, 8.08, 15.988], [6.021, 8.889, 19.112], [4.442, 6.612, 22.461], [2.685, 7.91, 22.832], [9.684, 2.661, 22.842], [7.937, 7.867, 20.872], [0.711, 3.049, 18.597], [1.146, 9.295, 17.165], [9.693, 5.472, 22.884], [4.441, 5.141, 21.071], [5.776, 0.499, 15.71], [9.692, 7.912, 22.822], [4.486, 2.617, 18.768], [4.438, 2.613, 20.881], [2.69, 9.278, 21.357], [9.555, 0.399, 15.421], [2.348, 6.976, 17.78], [8.909, 8.091, 16.535], [5.145, 3.223, 16.994], [0.98, 8.057, 18.82], [9.693, 0.217, 22.882], [6.192, 5.466, 22.885], [7.648, 9.984, 17.379], [6.981, 6.546, 18.18], [7.938, 2.429, 18.818], [2.687, 0.215, 22.885], [6.241, 1.313, 18.893], [7.941, 5.144, 21.069], [0.944, 7.866, 20.868], [6.189, 2.658, 22.836], [9.69, 4.029, 21.365], [6.251, 3.912, 19.21], [5.638, 5.059, 15.305], [9.57, 3.895, 19.314], [2.807, 8.858, 19.357], [4.545, 7.584, 13.073], [1.062, 1.786, 16.962], [7.777, 9.518, 15.192], [2.066, 5.018, 9.751], [2.859, 1.589, 14.55], [1.218, 3.144, 15.328], [5.012, 2.398, 15.066], [2.809, 9.393, 14.533]]}, "structure_after_r2SCAN": {"cell_angstrom": [10.5, 10.5, 28.0], "elements": "O Si O O O Si Si Si Si O O Si O O Si O O Si O O O Si O O O O O Si Si Si O O O O O Si O Si O Si O O O Si Si O O O Si Si O O Si O Si O O O O O O Si O O Si O O O O O O Si Hf O O Hf O Hf O Hf O O Hf O Hf O O O O O Hf Hf Hf O O Hf O O O Hf O Hf O Hf O O O O Hf Hf Hf Hf O Hf O O O Hf O O O O O Hf O Hf O O O O Hf O O O O Hf O O O O O Hf O O O O Bi O Bi O O Bi Bi O", "tags": "0001011010000111101011011110001101000101110000011001111010000110010101112222112111222211111122212211222211112211122221122121221111122111212222111111111111", "positions_angstrom": [[9.705, 2.914, 5.189], [5.353, 4.503, 6.6], [2.316, 9.972, 5.714], [8.294, 2.174, 11.832], [0.91, 6.389, 7.53], [3.912, 5.642, 15.789], [4.937, 0.969, 11.672], [0.956, 6.766, 5.93], [9.731, 6.949, 11.766], [6.154, 0.969, 7.796], [7.594, 1.298, 5.627], [10.492, 2.656, 8.34], [0.578, 3.699, 7.244], [7.714, 8.604, 10.249], [6.959, 3.162, 12.043], [1.708, 7.281, 9.983], [4.518, 1.365, 10.098], [9.18, 1.547, 5.966], [5.593, 9.671, 9.319], [6.654, 5.392, 6.221], [2.87, 4.408, 15.492], [2.465, 0.456, 13.622], [1.204, 1.643, 8.717], [1.053, 0.304, 12.747], [8.689, 6.828, 12.942], [6.212, 7.901, 14.383], [4.312, 6.056, 17.328], [7.882, 5.614, 7.226], [3.874, 9.891, 6.25], [2.011, 6.292, 8.715], [0.454, 5.893, 11.868], [6.424, 6.292, 9.806], [5.508, 2.968, 6.083], [3.053, 6.058, 12.08], [10.183, 0.298, 5.616], [0.75, 9.684, 6.179], [4.953, 0.424, 5.548], [7.785, 7.148, 9.54], [9.308, 1.839, 7.564], [1.868, 6.01, 11.073], [1.72, 9.894, 10.332], [7.291, 4.146, 13.207], [0.666, 5.363, 5.107], [6.073, 1.426, 6.23], [3.725, 6.947, 6.413], [9.153, 5.271, 6.382], [5.13, 4.514, 8.221], [6.505, 3.709, 10.558], [8.913, 1.614, 10.476], [10.303, 4.247, 5.923], [4.221, 5.457, 5.955], [9.682, 2.854, 9.737], [1.001, 0.101, 9.122], [7.754, 0.69, 9.836], [6.331, 4.736, 9.351], [3.804, 10.355, 7.815], [10.16, 0.412, 10.457], [2.442, 7.147, 5.477], [4.506, 8.368, 6.176], [0.769, 9.697, 7.813], [0.193, 8.203, 5.714], [6.832, 9.917, 10.296], [6.092, 10.296, 11.696], [7.91, 7.113, 7.877], [4.909, 0.551, 8.764], [10.346, 8.522, 11.796], [7.689, 4.542, 8.447], [5.649, 2.22, 12.384], [3.37, 6.848, 8.009], [3.648, 0.504, 12.472], [9.109, 6.59, 10.272], [0.58, 9.896, 11.546], [0.672, 6.953, 22.377], [0.664, 2.951, 20.809], [0.672, 5.476, 20.994], [4.17, 1.699, 22.39], [0.211, 4.667, 16.903], [10.08, 0.488, 17.185], [2.421, 5.803, 22.81], [9.646, 6.479, 16.472], [9.671, 7.057, 18.372], [2.379, 3.894, 19.092], [5.919, 4.362, 21.283], [5.922, 0.551, 22.816], [0.668, 1.696, 22.389], [7.668, 10.73, 20.995], [5.702, 6.168, 12.431], [4.019, 8.941, 16.993], [3.53, 1.25, 17.964], [3.417, 6.942, 14.935], [7.751, 8.446, 18.402], [5.135, 10.632, 17.576], [7.67, 6.952, 22.38], [4.166, 8.2, 20.802], [0.67, 10.731, 20.988], [6.371, 5.086, 17.143], [2.418, 2.993, 22.764], [7.665, 2.953, 20.804], [0.578, 7.224, 15.357], [3.999, 7.82, 18.598], [5.922, 8.242, 22.757], [7.669, 1.701, 22.388], [4.171, 10.727, 21.001], [2.42, 4.361, 21.288], [7.567, 3.506, 17.027], [7.943, 5.741, 15.745], [9.471, 1.781, 18.589], [9.522, 9.596, 18.998], [5.92, 9.614, 21.285], [9.419, 9.617, 21.274], [7.035, 6.12, 13.908], [2.147, 8.298, 15.914], [5.719, 9.163, 19.067], [4.17, 6.947, 22.385], [2.414, 8.245, 22.755], [9.412, 2.997, 22.766], [7.666, 8.202, 20.795], [0.439, 3.385, 18.561], [0.953, 9.542, 17.057], [9.421, 5.808, 22.808], [4.169, 5.476, 20.994], [5.388, 0.773, 15.655], [9.42, 8.248, 22.745], [4.199, 2.899, 18.706], [4.166, 2.949, 20.804], [2.418, 9.613, 21.28], [9.272, 0.609, 15.482], [2.094, 7.223, 17.737], [8.627, 8.326, 16.434], [4.847, 3.473, 16.902], [0.719, 8.337, 18.745], [9.421, 0.553, 22.805], [5.92, 5.801, 22.808], [7.191, 10.128, 17.248], [6.753, 6.807, 18.095], [7.652, 2.698, 18.763], [2.415, 0.551, 22.808], [5.962, 1.584, 18.8], [7.669, 5.48, 20.992], [0.672, 8.202, 20.791], [5.917, 2.994, 22.759], [9.418, 4.364, 21.289], [5.989, 4.202, 19.116], [5.405, 5.25, 15.192], [9.293, 4.219, 19.227], [2.539, 9.157, 19.273], [4.412, 7.617, 12.983], [0.867, 2.1, 16.91], [7.558, 9.758, 15.171], [2.014, 4.97, 9.697], [2.543, 1.832, 14.447], [0.967, 3.471, 15.267], [4.738, 2.647, 14.978], [2.573, 9.596, 14.429]]}, "run_times": ["melt and quench of 2 cells with the learned potential PET-MAD, 64 runs (154 atoms): 1,754 to 5,091 s each on 4 vCPUs (AMD EPYC, Intel Xeon).", "r²SCAN relaxation, 128 runs (154 atoms): 95 to 1,143 s each on 16 vCPUs (AMD EPYC, Intel Xeon).", "HSE06 single point, 4 runs (154 atoms): 344 to 1,081 s each on 16 vCPUs (AMD EPYC, Intel Xeon)."]}